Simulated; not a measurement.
{"formula": "LiNiN", "space_group": "Pmc2_1", "property": "electric field gradients and quadrupole couplings", "method": {"name": "r²SCAN", "program": "our DFT code", "known_error": "In our tests on 74 crystals, none a known magnet or with a U, 83 quadrupole couplings lay typically 10% from the measured ones, but small ones can be far off, and in four salts with nearly degenerate d orbitals Fe's Mössbauer splittings were mostly 1.6 to 3 times too large."}, "notes": ["The gradients are for atoms at rest. Vzz is the tensor's principal value of largest size. A coupling is the size of eQVzz/h, for the isotope's tabulated quadrupole moment Q (Stone, IAEA, INDC(NDS)-0833, 2021).", "The gradient at Ni is less sure than the known error says. In our repeats of gradients over 0.3 × 10²¹ V/m² that passed our other checks, our DFT code's and VASP's sizes differed by over a quarter at 17 of 48 sites of Ni and 12 of 44 of Ir, against 4% of all others.", "The gradients are those of the magnetic state, whose order, uneven filling of the orbitals or slight distortion can give a site a gradient or an asymmetry that the structure's symmetry forbids. Where it makes a site's atoms differ, the largest is given. An NQR line leaves out the hyperfine field of that order, which would split it.", "The remaining notes are on the crystal's structure and ground state.", "r²SCAN can choose the wrong magnetic order, or give one to a crystal that really has none."], "caution": "The crystal's structure or ground state is in some doubt; see the notes after the results.", "structure": {"cell": {"a": 3.413, "b": 3.547, "c": 6.317}, "sites": [["Li", "2a", 0, 0.2125, 0], ["Ni", "2b", 0.5, 0.2893, 0.3268], ["N", "2a", 0, 0.2855, 0.327]], "relaxed_in": "r²SCAN", "starting_structure": "a calculated one from the Materials Project"}, "values": {"sites": {"Li": {"Vzz_1e21_V_per_m2": 0.184, "asymmetry": 0.34, "isotope": "7Li", "quadrupole_coupling_size_MHz": 0.178, "highest_NQR_line_MHz": 0.091}, "Ni": {"Vzz_1e21_V_per_m2": -2.38, "asymmetry": 0.34, "isotope": "61Ni", "quadrupole_coupling_size_MHz": 9.32, "highest_NQR_line_MHz": 4.74}, "N": {"Vzz_1e21_V_per_m2": -5.23, "asymmetry": 0.0, "Vzz_axis": "along a (towards a neighbouring Ni)", "isotope": "14N", "quadrupole_coupling_size_MHz": 2.58, "highest_NQR_line_MHz": 1.94}}}, "ground_state": {"method": "r²SCAN", "program": "our DFT code", "energy_above_hull_meV_per_atom": 188, "magnetic_order": "antiferromagnetic"}, "notes_on_the_results": {"notes": ["By Löwdin's projections, N's p orbital along the axis of Vzz holds 1.59 electrons, and the two across it 1.43 each on average. These counts move charge from anions to cations, so they compare only between sites with like neighbours, and to about 0.03 electron. In our tests an imbalance of under 0.2 electron followed the gradient poorly.", "The remaining notes are on the crystal's structure and ground state.", "The crystal's relaxation began in space group P-6m2 with 3 atoms in the primitive cell, and didn't keep that symmetry.", "Another structure of this formula, one built by analogy with a form of LiCoN, in space group Pnma, lies 96 meV per atom below the crystal.", "Without a U, the gap in r²SCAN of a compound with moments on an open d shell can be several times too narrow."]}, "run_times": {"this_property": ["Our DFT code, r²SCAN single point with electric field gradients (12 atoms, 432 k-points, spin-polarised): 30 s on 16 vCPUs (AMD EPYC).", "Our DFT code, r²SCAN single point (12 atoms, 432 k-points, spin-polarised): 37 s on 16 vCPUs (AMD EPYC).", "Together these used 18 vCPU-minutes."]}}